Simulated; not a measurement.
{"formula": "Na2SrPuO4", "space_group": "P2/m", "property": "band gap", "method": {"name": "HSE06, without phonons or spin–orbit coupling", "program": "dft", "known_error": "We have no test on such magnets, and in our tests on four magnetic dioxides of actinides HSE06 missed the measured gap by 0.3 eV on average."}, "notes": ["Whether the gap is direct is judged in the zone of the magnetic cell, which is twice as large as the crystal's primitive cell and folds its bands.", "Spin–orbit coupling, which is left out, splits a partly filled f shell, and may change this gap markedly.", "The remaining notes are on the crystal's structure and ground state.", "A partly filled 5f shell has several states in r²SCAN, and a calculation can end in one that is up to 0.1 eV per atom above the lowest, with another gap and another ranking of the magnetic orders.", "r²SCAN puts the filled 5f levels of plutonium too high and the empty ones too low, so the real gap may be much wider than r²SCAN's, as it was by 1.5 to 2 eV in our tests of three dioxides.", "r²SCAN can choose the wrong magnetic order, or give one to a crystal that really has none."], "caution": "The crystal's structure or ground state is in some doubt; see the notes after the results.", "values": {"band_gap_eV": 3.34, "gap_type": "indirect", "least_direct_gap_eV": 3.44, "band_gap_with_spin_orbit_eV": null}, "structure": {"cell": {"a": 5.881, "b": 3.532, "c": 6.175, "beta": 110.87}, "sites": [["Na", "1a", 0, 0, 0], ["Na", "1f", 0, 0.5, 0.5], ["Sr", "1e", 0.5, 0.5, 0], ["Pu", "1g", 0.5, 0, 0.5], ["O", "2m", 0.2863, 0, 0.7212], ["O", "2n", 0.2783, 0.5, 0.2785]], "relaxed_in": "r²SCAN", "starting_structure": "a calculated one from the Alexandria database"}, "ground_state": {"method": "r²SCAN", "program": "dft", "energy_above_hull_meV_per_atom": 30, "band_gap_eV": 1.38, "band_gap_with_spin_orbit_eV": 1.17, "magnetic_order": "antiferromagnetic"}, "notes_on_the_results": {"notes": ["HSE06 with spin–orbit coupling isn't set up here for magnets. The change that the coupling makes in r²SCAN would leave a gap of 3.13 eV, but what it does to this partly filled shell there needn't hold in HSE06.", "The remaining notes are on the crystal's structure and ground state.", "The ground state's moments on plutonium are the spins alone, without the orbital moments that spin–orbit coupling brings. The real moments on plutonium, and their order, may be quite different, or they may vanish."]}, "run_times": {"this_property": ["HSE06 single point with band energies, 2 runs (16 atoms, 3×3×3 k-mesh, bands at 5 k-points, spin-polarised): 3.2 to 6.0 min each on 16 vCPUs (Intel Xeon).", "PBEsol+U single point, 2 runs (16 atoms, 12 k-points, spin-polarised): 10 to 13 s each on 4 vCPUs (Intel Xeon).", "PBEsol+U search for the lowest filling of the orbitals (16 atoms, 12 k-points, spin-polarised, light settings): 43 s on 4 vCPUs (Intel Xeon).", "Together these used 2.5 vCPU-hours."]}}